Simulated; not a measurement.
{"step": "CH3CCCCH3* → CH3CCCCH2* + H*", "face": "Mo(110)", "about": "Part of a network of reactions for the thermal atomic layer deposition of Mo on itself. The slab was cut from the crystal at rev-vdW-DF2's lattice (a = 3.149 Å), and is 6.7 Å thick, with its lowest 50% of atoms held. In rev-vdW-DF2's tests of this slab with Cl, CO and an adatom, a finer k-mesh than the energies' moved an energy of adsorption by up to 0.03 eV (1.5%), a wider cell (where the site was the same) by 0.02 eV (0.8%), and more held layers by 0.02 eV (0.9%), where the percentages are of those energies' mean size. ", "method": "Plane-wave PAW DFT in our DFT code. rev-vdW-DF2 made the structures and vibrations, from starts that learned potentials proposed, and r²SCAN+rVV10, optB88-vdW and RPBE are single points on those structures. optB88-vdW is close kin to rev-vdW-DF2, so their agreement shows little, and RPBE has no dispersion, so it binds large fragments too weakly. A star marks what is adsorbed. Each fragment is alone in its cell on a clean face, where a film that grows is crowded and rough. Energies are electronic, with no zero-point energy unless they say so. The slab is Mo64, with its lowest 32 atoms held, in a cell of 1.12 nm² by 22.5 Å, with a dipole correction. Its k-mesh is 2×2 shifted for structures and 3×3 for energies, which are extrapolated from a Gaussian smearing of 0.2 eV. Each energy had a search for lower electronic states. rev-vdW-DF2's also tested for a magnet, and the other methods have spin only where it found one. Wavenumbers are with the slab held still, so by the reduced mass the stretch of a bond to one of its atoms is too low, by up to about half where that atom is much the lighter. Reactants and products are each at their lowest found, and apart, from runs that aren't among those timed here. Atoms count as bonded within 1.22 times the sum of their covalent radii plus 0.1 Å, and hollows of different stacking aren't told apart.", "search": "The learned potential PET-MAD began 18 scans and 40 guesses with the bonds half made, and refined the lowest, which it also tried at 24 other places. Another learned potential climbed from 32 copies of the lowest tops. DFT tried 4 of the lowest paths, and a lower one may exist. Moves between sites and conformers are taken to be faster than the step. One calculator jumped between all these structures, which is the likely cause of any warning on its trajectory's energy.", "known_errors": ["Against 15 barriers of small molecules on Ru, Rh, Ir and NiAl, derived from measurements (three are those of functionals that match molecular beams, one of them RPBE), the mean absolute error was 0.41 eV (46% of the mean size) in rev-vdW-DF2, 0.50 (55%) in r²SCAN+rVV10, 0.35 (39%) in optB88-vdW and 0.16 (18%) in RPBE. On average rev-vdW-DF2 put the 7 from the gas 0.56 eV (77%) too low, the 5 splittings on the surface 0.29 eV (31%) too low and the 3 recombinations 0.28 eV (22%) too high. In rev-vdW-DF2, 29 differences between them of over 0.2 eV (0.87 on average) were 58% off, and 86% had the right sign. So rev-vdW-DF2 missed our pass mark (0.2 eV and 25%, with differences under 50% off and 85% right in sign). RPBE met it. Trends between faces are barely tested. No measured case had a halogen, a precursor or a large ligand, or was on Mo or a silicide.", "A random 162 steps were searched again on PET-MAD alone, about three times as hard and from another seed. In rev-vdW-DF2 its top was over 0.1 eV lower (about 14% of a typical barrier) in 24, and that much higher in 11. Only 10 of the lower ones were converged saddles that lead to the products, and those were at most 0.5 eV lower.", "As a test of the program alone, VASP made r²SCAN+rVV10 single points on the same structures for 1099 steps of smaller fragments without spin. Its barriers differed from our DFT code's by a mean 0.004 eV (0.6% of their mean size), and by at most 0.03."], "outcome": "The top is a saddle that was converged on DFT's forces, with a negative curvature along its mode. DFT relaxations from its two sides gave the structures before and after it. Those could stop at 0.05 eV/Å, so either may be a shelf and no true minimum.", "top_above_the_reactants_eV": {"rev-vdW-DF2": 0.6, "r²SCAN+rVV10": 0.62, "optB88-vdW": 0.67, "RPBE": 0.68, "range": "0.08 eV, 12% of their mean size (0.07 eV without RPBE)"}, "reaction_energy_eV": {"rev-vdW-DF2": -0.1, "r²SCAN+rVV10": -0.15, "optB88-vdW": -0.08, "RPBE": -0.01, "range": "0.14 eV, of values near zero (0.07 eV without RPBE)", "signs": "too near zero to tell"}, "rates": {"about": "By transition-state theory, at kT/h over the highest in free energy of the top and the two sides, with no tunnelling, diffusion or count of equivalent paths. Where two fragments meet, a constant is per site, and is to be multiplied by both coverages. The adsorbate's atoms vibrate harmonically on a rigid slab, with imaginary modes and those under 50 cm⁻¹ raised to that, which understates the entropy of what is loosely bound.", "°C": [200, 300, 400], "forward": {"rev-vdW-DF2_zero_point_change_to_the_top_eV": -0.16, "rev-vdW-DF2_prefactor_over_the_top_at_300_°C_per_s": "3.5e+12", "log10_rate_constant_per_s": {"rev-vdW-DF2": [7.8, 8.7, 9.3], "r²SCAN+rVV10": [7.5, 8.5, 9.1], "optB88-vdW": [7.0, 8.0, 8.8], "RPBE": [6.9, 8.0, 8.7], "range": [0.9, 0.7, 0.6], "range_without_RPBE": [0.8, 0.7, 0.5]}}, "backward": {"rev-vdW-DF2_zero_point_change_to_the_top_eV": -0.01, "rev-vdW-DF2_prefactor_over_the_top_at_300_°C_per_s": "7.9e+12", "log10_rate_constant_per_s": {"rev-vdW-DF2": [5.5, 6.9, 7.8], "r²SCAN+rVV10": [4.8, 6.2, 7.2], "optB88-vdW": [5.0, 6.4, 7.4], "RPBE": [5.6, 6.9, 7.8], "range": [0.8, 0.7, 0.6], "range_without_RPBE": [0.7, 0.7, 0.6]}}}, "in_rev-vdW-DF2": {"apart": {"CH3CCCCH3*": "C to 3 Mo (×3)", "CH3CCCCH2*": "C to 1 Mo; C to 3 Mo (×3)", "H*": "H to 3 Mo"}, "along_the_path": {"before": {"eV_against_the_top_on_the_structures_mesh": -0.59, "parting_C8–H10_Å": 1.11, "bonded": "C to 3 Mo (×3)"}, "top": {"eV_against_the_top_on_the_structures_mesh": 0.0, "parting_C8–H10_Å": 1.6, "bonded": "C to 3 Mo (×3); C to 1 Mo; H to 1 Mo"}, "after": {"eV_against_the_top_on_the_structures_mesh": -0.72, "parting_C8–H10_Å": 2.8, "bonded": "C to 3 Mo (×3); C to 1 Mo; H to 3 Mo"}}, "at_the_top": {"bonds_to_the_slab_Å": {"C5–Mo(s)": [2.22, 2.28, 2.31], "C6–Mo(s)": [2.13, 2.15, 2.3], "C7–Mo(s)": [2.18, 2.25, 2.26], "C8–Mo(s)": [2.37], "H10–Mo(s)": [1.82]}, "own_bonds_Å": {"C1–C5": 1.51, "C5–C6": 1.45, "C6–C7": 1.46, "C7–C8": 1.45}, "bader_charge_e": -1.77, "bader_charges_e": {"C1": 0.03, "C5": -0.52, "C6": -0.56, "C7": -0.56, "C8": -0.1}, "work_function_eV": {"clean": 4.84, "with_it": 4.3}, "d_band_centre_of_the_bonded_atoms_when_clean_eV": -0.21, "largest_move_of_a_slab_atom_Å": 0.18, "wavenumbers_cm-1": "1045i 117 138 159 178 237 268 308 343 379 390 461 502 627 703 815 920 967 1008 1032 1037 1157 1289 1338 1404 1410 1414 1661 2902 2965 2971 2975 3032", "structure_Å": "C1 0.00 0.00 3.01; H2 -0.23 -0.88 3.63; H3 -0.90 0.63 2.97; H4 0.80 0.58 3.50; C5 0.43 -0.45 1.63; C6 1.71 -1.09 1.42; C7 3.10 -0.63 1.52; C8 4.14 -0.17 2.42; H9 4.65 -0.94 3.00; H10 5.54 0.06 1.67; H11 3.96 0.76 2.99; Mo(s) 0.13 -2.12 0.11; Mo(s) -0.90 0.41 0.07; Mo(s) 1.82 0.54 0.07; Mo(s) 2.90 -2.24 0.06; Mo(s) 4.58 0.35 0.15"}}, "run_times": ["a search for a fragment's poses with the learned potential PET-MAD (75 atoms): 247 s on 16 vCPUs (AMD EPYC).", "a search for a step's saddles with the learned potential PET-MAD (75 atoms): 316 s on 16 vCPUs (AMD EPYC).", "rev-vdW-DF2 search for a saddle and its ends in our DFT code, with the learned potential PET-MAD choosing the steps, 2 runs (75 atoms): 906 to 947 s each on 16 vCPUs (Intel Xeon).", "rev-vdW-DF2 relaxation of a slab in our DFT code (64 atoms): 29 s on 16 vCPUs (AMD EPYC).", "rev-vdW-DF2 single point on a slab in our DFT code, with a search for lower electronic states, 3 runs (64 to 75 atoms): 19 to 318 s each on 16 vCPUs (AMD EPYC).", "r²SCAN+rVV10 single point on a slab in our DFT code, with a search for lower electronic states, 2 runs (64 to 75 atoms): 123 to 130 s each on 16 vCPUs (AMD EPYC).", "optB88-vdW single point on a slab in our DFT code, with a search for lower electronic states, 2 runs (64 to 75 atoms): 37 to 98 s each on 16 vCPUs (AMD EPYC, Intel Xeon).", "RPBE single point on a slab in our DFT code, with a search for lower electronic states, 2 runs (64 to 75 atoms): 32 to 45 s each on 16 vCPUs (AMD EPYC).", "searches for saddles and their ends with a learned potential, and not DFT (75 atoms): 22 s on one shared H100.", "rev-vdW-DF2 force constants of an adsorbate by finite differences in our DFT code, 2 runs (75 atoms): 514 to 603 s each on 16 vCPUs (AMD EPYC, Intel Xeon)."]}